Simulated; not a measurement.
{"formula": "Ba2Au3In4Bi", "space_group": "P-4m2", "property": "electric field gradients and quadrupole couplings", "method": {"name": "r²SCAN", "program": "dft", "known_error": "These runs use's own PAW data, which differ from the ground state's."}, "notes": ["Spin–orbit coupling is left out, which can move the gradients at and beside Au, In and Bi. In our tests it moved some heavy elements' by next to nothing, and Bi's in Bi₂Se₃ by over half."], "values": {"sites": {"Ba": {"Vzz_1e21_V_per_m2": -4.01, "asymmetry": 0.56, "isotope": "137Ba", "quadrupole_coupling_size_MHz": 22.9, "highest_NQR_line_MHz": 12.0}, "Au1": {"Vzz_1e21_V_per_m2": -11.2, "asymmetry": 0.0, "isotope": "197Au", "quadrupole_coupling_size_MHz": 148, "highest_NQR_line_MHz": 73.8}, "Au2": {"Vzz_1e21_V_per_m2": null}, "In1": {"Vzz_1e21_V_per_m2": -5.47, "asymmetry": 0.0, "isotope": "115In", "quadrupole_coupling_size_MHz": 102, "highest_NQR_line_MHz": 17.0}, "In2": {"Vzz_1e21_V_per_m2": -2.97, "asymmetry": 0.0, "isotope": "115In", "quadrupole_coupling_size_MHz": 55.5, "highest_NQR_line_MHz": 9.24}, "In3": {"Vzz_1e21_V_per_m2": 5.69, "asymmetry": 0.56, "isotope": "115In", "quadrupole_coupling_size_MHz": 106, "highest_NQR_line_MHz": 17.3}, "Bi": {"Vzz_1e21_V_per_m2": -41.9, "asymmetry": 0.0, "Vzz_axis": "along c", "isotope": "209Bi", "quadrupole_coupling_size_MHz": 428, "highest_NQR_line_MHz": 71.3}}}, "structure": {"cell": {"a": 4.887, "c": 11.651}, "sites": [["Ba", "2g", 0, 0.5, 0.2543], ["Au", "1a", 0, 0, 0], ["Au", "2g", 0, 0.5, 0.6211], ["In", "1c", 0.5, 0.5, 0.5], ["In", "1d", 0, 0, 0.5], ["In", "2g", 0, 0.5, 0.8552], ["Bi", "1b", 0.5, 0.5, 0]], "relaxed_in": "r²SCAN", "starting_structure": "a calculated one from the Alexandria database"}, "ground_state": {"method": "r²SCAN", "program": "dft", "energy_above_hull_meV_per_atom": 58, "magnetic_order": "none"}, "notes_on_the_results": {"notes": ["The gradients are for atoms at rest. Vzz is the tensor's principal value of largest size. A coupling is the size of eQVzz/h, for the isotope's tabulated quadrupole moment Q (Stone, IAEA, INDC(NDS)-0833, 2021, and for Bi arXiv:2503.19488). A site's number counts its element's sites in the structure's order.", "In 10²¹ V/m², Vzz comes out as −0.38 (asymmetry 0.16) at Au2. That isn't given as a value, since it changes much with the k-points.", "By Löwdin's projections in the DFT code, Bi's p orbital along the axis of Vzz holds 1.16 electrons, and the two across it 1.04 each on average. These counts move charge from anions to cations, so they compare only between sites with like neighbours, and to about 0.03 electron. In our tests an imbalance of under 0.2 electron followed the gradient poorly.", "The gradient at Au1 is less sure than the known error says. Those of linear gold(I) were 11 to 38% too small, and those of square-planar gold(III) up to 1.9 mm/s off, most of all where the measured one is near zero.", "At Ba, Au1, In1, In2 and In3, a coarser mesh of k-points may change the gradient by up to a quarter, or by 0.04 × 10²¹ V/m² where it is small."]}, "run_times": {"this_property": ["r²SCAN single point with electric field gradients (10 atoms, 1,440 k-points): 2.3 min on 4 vCPUs (Intel Xeon).", "r²SCAN single point with electric field gradients on a coarser k-mesh as a check (10 atoms, 648 k-points): 2.4 min on 4 vCPUs (Intel Xeon).", "r²SCAN single point (10 atoms, 294 k-points): 45 s on 4 vCPUs (AMD EPYC).", "Together these used 22 vCPU-minutes."]}}